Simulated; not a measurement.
{"material": "Pbcn Mo₂C(010) on P6₃/mmc V₂AlC(0001)", "family": "joints between two conductors", "design": {"substrate": "V2AlC", "film": "Mo2C", "fit": 1}, "method": "One abrupt interface between two stoichiometric slabs in vacuum, at 0 K, with the film strained to the substrate. Indices are on the axes of each space group's standard setting. Each crystal was relaxed beforehand in r²SCAN+rVV10 in VASP. The learned potential PET-MAD ranked its faces and endings, and with D3 chose the arrangement, and but for magnetic metals and some other magnets set the film's thinning and inner displacements and each slab's far face, which DFT holds as they are. r²SCAN+rVV10 in our DFT code (PAW, 480 eV, dipole correction) relaxed up to 6 Å on each side of the interface, and the same atoms of each slab alone, for up to three pairs of endings. The values are those of the pair with the highest work of separation less the cost of its two cuts, which is the potential's less what the bare slabs gain in DFT.", "check_against_measurements": {"summary": "The works were compared with published values for 30 pairs. The 6 pairs of solid elements, whose values rest on estimated surface energies, were 0.27 J/m² off (root mean square), but the 24 of a metal on a carbide, nitride or boride, mostly measured as liquid drops and then raised by 28% (the median by which the solid metals' calculated surface energies exceed their liquids' measured surface tensions), were 1.3 J/m² too high on average, and their differences hardly beat predicting none (1.15 against 1.26 J/m²). The work functions of 41 faces, nearly all of elements, were 0.31 eV off, and 0.11 eV too low on average. Works between other compounds, and the distance, are unchecked. About a fifth of the library was added after this comparison: most of its magnets, ordered alloys and semimetals, every crystal of over 24 atoms, and those with Pr, Nd or a noble gas.", "properties": {"work of separation": {"bar": "missed, with an error in a change of 1.18 J/m², against a bar of 0.45 and 1.44 for predicting no change", "least_change_taken_as_resolved": "1.45 J/m²"}, "contact potential": {"bar": "missed, with an error in a change of 0.41 eV, against a bar of 0.30 and 0.82 for predicting no change", "least_change_taken_as_resolved": "0.45 eV"}}}, "warnings": ["Nothing tests how far the two crystals would react in time, or whether this interface could be grown. Other faces, endings or oxygen contents can give very different values."], "substrate": {"formula": "V2AlC", "space_group": "P6_3/mmc", "lattice_lengths_A": [2.88, 2.88, 13.097], "face": "(0001)", "cells_in_the_ending": 1, "outer_planes_before_relaxing": "V, C at 1.1 Å, V at 2.3 Å", "on_the_relaxed_bare_face": "each element's outermost atom lies at a depth of 0.0 Å for V, 1.0 Å for C and 4.4 Å for Al", "bare_work_function_eV": 4.9}, "film": {"formula": "Mo2C", "space_group": "Pbcn", "lattice_lengths_A": [4.721, 6.046, 5.207], "face": "(010)", "cells_in_the_ending": 1, "outer_planes_before_relaxing": "Mo₂C, Mo₂C at 1.5 Å", "on_the_relaxed_bare_face": "each element's outermost atom lies at a depth of 0.0 Å for C and 0.2 Å for Mo", "note": "The lattice lengths are the unstrained crystal's, and the bare levels the strained film's.", "bare_work_function_eV": 4.38}, "fit": "3 cells of Mo₂C(010) on 10 of V₂AlC(0001), with [001] along [1-100], in 71.8 Å² and 152 atoms; the film is strained by +1.7% and −4.2% in the plane and +1.4% along its normal", "values": {"work_of_separation_J_per_m2": 5.31, "shortest_distance_across_A": 2.04, "contact_potential_eV": -0.52}, "standard_errors": {"work_of_separation_J_per_m2": 0.04, "contact_potential_eV": 0.09, "shortest_distance_across_A": 0.01}, "definitions": {"work_of_separation_J_per_m2": "The energy to part the interface into two relaxed slabs, with the film still strained.", "shortest_distance_across_A": "The shortest distance between an atom of the substrate and one of the film.", "contact_potential_eV": "The film's work function less the substrate's, on the bare faces that join.", "standard_errors": "Rough allowances for tied endings, a field in a slab, charge in r²SCAN's bands or a semimetal's gap on the k-mesh. They aren't statistical, and leave out the method's own error."}, "search": ["the learned potential PET-MAD, with D3's dispersion, relaxed 32 placings of 4 pairs of endings, and has a work of separation of 5.66 J/m² for this one", "V₂AlC ends, before relaxing and in one cell of its face, in V, C at 1.1 Å, V at 2.3 Å", "Mo₂C ends, before relaxing and in one cell of its face, in Mo₂C, Mo₂C at 1.5 Å"], "other_endings": ["in the same DFT with Mo₂C ending in another arrangement of the same planes, which ranks 0.13 J/m² behind: contact potential −0.71 eV and work of separation 5.23 J/m², with a bare work function of 4.19 eV for Mo₂C and C–V nearest across (its joined cell's furthest atom, of C, moved 0.47 Å)", "another pair of endings ties with the first, in this ranking or in the potential's alone, so its values could have come first"], "bonding": "shortest distance across 2.04 Å (C–V, the film's atom first); contacts within 1.17 times their covalent radii and 0.7 Å of both atoms' shortest: C–V 11.1 per nm² at 2.04–2.60 Å, Mo–V 16.7 per nm² at 2.36–2.98 Å", "structure": {"cell_A": [[0.0, 4.988, 0.0], [-14.399, 0.0, 0.0], [0.0, 0.0, 38.4]], "symbols": "Al V C V Al V C V Al V C V Al V C V Al V C V Al V C V Al V C V Al V C V Al V C V Al V C V Al V C V Al V C V Al V C V Al V C V Al V C V Al V C V Al V C V Al V C V Al V C V Al V C V Mo Mo C C Mo Mo Mo Mo C C Mo Mo Mo Mo C C Mo Mo Mo Mo C C Mo Mo Mo Mo C C Mo Mo Mo Mo C C Mo Mo Mo Mo C C Mo Mo Mo Mo C C Mo Mo Mo Mo C C Mo Mo Mo Mo C C Mo Mo Mo Mo C C Mo Mo Mo Mo C C Mo Mo", "substrate_atoms": 80, "positions_from_the_learned_potential_A": [[-11.52, 1.67, 7.35], [-10.08, 0.83, 9.56], [-11.52, 0.0, 10.68], [-11.52, 1.67, 11.81], [-10.08, 0.83, 13.96], [-11.47, 1.69, 16.17], [-11.53, 0.01, 17.26], [-10.11, 0.79, 18.51], [-12.96, 4.16, 7.35], [-11.52, 3.33, 9.56], [-12.96, 2.5, 10.68], [-12.96, 4.16, 11.81], [-11.52, 3.33, 13.96], [-12.95, 4.16, 16.1], [-12.99, 2.55, 17.2], [-11.58, 3.36, 18.45], [-8.64, 1.67, 7.35], [-7.2, 0.83, 9.56], [-8.64, 0.0, 10.68], [-8.64, 1.67, 11.81], [-7.2, 0.83, 13.96], [-8.67, 1.64, 16.2], [-8.63, 4.95, 17.31], [-7.09, 0.72, 18.3], [-10.08, 4.16, 7.35], [-8.64, 3.33, 9.56], [-10.08, 2.5, 10.68], [-10.08, 4.16, 11.81], [-8.64, 3.33, 13.96], [-10.07, 4.13, 16.22], [-10.07, 2.49, 17.39], [-8.51, 3.28, 18.52], [-5.76, 1.67, 7.35], [-4.32, 0.83, 9.56], [-5.76, 0.0, 10.68], [-5.76, 1.67, 11.81], [-4.32, 0.83, 13.96], [-5.76, 1.65, 16.06], [-5.72, 4.97, 17.1], [-4.33, 0.85, 18.3], [-7.2, 4.16, 7.35], [-5.76, 3.33, 9.56], [-7.2, 2.5, 10.68], [-7.2, 4.16, 11.81], [-5.76, 3.33, 13.96], [-7.24, 4.13, 16.08], [-7.19, 2.46, 17.23], [-5.76, 3.35, 18.22], [-2.88, 1.67, 7.35], [-1.44, 0.83, 9.56], [-2.88, 0.0, 10.68], [-2.88, 1.67, 11.81], [-1.44, 0.83, 13.96], [-2.86, 1.68, 16.12], [-2.88, 4.98, 17.22], [-1.43, 0.77, 18.35], [-4.32, 4.16, 7.35], [-2.88, 3.33, 9.56], [-4.32, 2.5, 10.68], [-4.32, 4.16, 11.81], [-2.88, 3.33, 13.96], [-4.27, 4.14, 16.08], [-4.3, 2.49, 17.19], [-2.86, 3.32, 18.5], [-14.4, 1.67, 7.35], [-12.96, 0.83, 9.56], [-14.4, 0.0, 10.68], [-14.4, 1.67, 11.81], [-12.96, 0.83, 13.96], [-0.03, 1.7, 16.08], [-0.03, 0.01, 17.15], [-13.04, 0.91, 18.2], [-1.44, 4.16, 7.35], [-14.4, 3.33, 9.56], [-1.44, 2.5, 10.68], [-1.44, 4.16, 11.81], [0.0, 3.33, 13.96], [-1.46, 4.15, 16.09], [-1.45, 2.51, 17.25], [-0.06, 3.4, 18.36], [-0.73, 4.93, 30.84], [-2.75, 3.28, 30.84], [-1.75, 1.61, 31.05], [-13.74, 4.11, 29.51], [-0.58, 2.44, 29.44], [-2.9, 0.78, 29.43], [-2.93, 3.27, 27.97], [-0.56, 4.94, 27.97], [-13.74, 1.61, 27.94], [-1.74, 4.11, 26.42], [-2.96, 0.78, 26.41], [-0.52, 2.44, 26.41], [-0.54, 4.93, 24.88], [-2.95, 3.28, 24.88], [-1.74, 1.61, 24.89], [-13.75, 4.1, 23.33], [-0.53, 2.43, 23.36], [-2.94, 0.77, 23.35], [-2.97, 3.31, 21.73], [-0.55, 4.84, 21.74], [-13.73, 1.58, 21.83], [-1.64, 4.15, 19.97], [-2.95, 0.78, 20.44], [-0.69, 2.35, 20.49], [-5.53, 4.93, 30.84], [-7.55, 3.28, 30.84], [-6.55, 1.61, 31.05], [-4.14, 4.11, 29.51], [-5.38, 2.44, 29.44], [-7.7, 0.78, 29.43], [-7.72, 3.27, 27.97], [-5.36, 4.94, 27.97], [-4.14, 1.61, 27.94], [-6.54, 4.11, 26.42], [-7.76, 0.78, 26.41], [-5.32, 2.44, 26.41], [-5.31, 4.93, 24.89], [-7.75, 3.27, 24.93], [-6.52, 1.61, 24.92], [-4.15, 4.11, 23.32], [-5.32, 2.43, 23.37], [-7.71, 0.78, 23.41], [-7.74, 3.34, 21.8], [-5.38, 4.86, 21.76], [-4.17, 1.59, 21.87], [-6.75, 4.09, 19.89], [-7.76, 0.82, 20.6], [-5.51, 2.39, 20.48], [-10.33, 4.93, 30.84], [-12.35, 3.28, 30.84], [-11.35, 1.61, 31.05], [-8.94, 4.11, 29.51], [-10.18, 2.44, 29.44], [-12.5, 0.78, 29.43], [-12.52, 3.27, 27.97], [-10.16, 4.94, 27.97], [-8.94, 1.61, 27.94], [-11.34, 4.11, 26.42], [-12.56, 0.78, 26.41], [-10.12, 2.44, 26.41], [-10.12, 4.95, 24.94], [-12.58, 3.29, 24.89], [-11.37, 1.61, 24.93], [-8.91, 4.12, 23.43], [-10.16, 2.49, 23.47], [-12.55, 0.78, 23.37], [-12.53, 3.31, 21.8], [-10.14, 4.94, 21.95], [-8.97, 1.66, 22.04], [-11.1, 4.22, 20.22], [-12.34, 0.82, 20.47], [-10.16, 2.48, 20.6]], "relaxed_positions_A": [[-11.52, 1.67, 7.35], [-10.08, 0.83, 9.56], [-11.52, 0.0, 10.68], [-11.52, 1.67, 11.81], [-10.08, 0.83, 13.96], [-11.47, 1.69, 16.16], [-11.53, 0.01, 17.27], [-10.12, 0.79, 18.53], [-12.96, 4.16, 7.35], [-11.52, 3.33, 9.56], [-12.96, 2.5, 10.68], [-12.96, 4.16, 11.81], [-11.52, 3.33, 13.96], [-12.94, 4.17, 16.1], [-12.99, 2.55, 17.2], [-11.59, 3.35, 18.46], [-8.64, 1.67, 7.35], [-7.2, 0.83, 9.56], [-8.64, 0.0, 10.68], [-8.64, 1.67, 11.81], [-7.2, 0.83, 13.96], [-8.67, 1.64, 16.21], [-8.62, 4.95, 17.34], [-7.07, 0.73, 18.31], [-10.08, 4.16, 7.35], [-8.64, 3.33, 9.56], [-10.08, 2.5, 10.68], [-10.08, 4.16, 11.81], [-8.64, 3.33, 13.96], [-10.06, 4.14, 16.22], [-10.07, 2.48, 17.41], [-8.47, 3.29, 18.55], [-5.76, 1.67, 7.35], [-4.32, 0.83, 9.56], [-5.76, 0.0, 10.68], [-5.76, 1.67, 11.81], [-4.32, 0.83, 13.96], [-5.75, 1.65, 16.06], [-5.7, 4.98, 17.11], [-4.3, 0.86, 18.3], [-7.2, 4.16, 7.35], [-5.76, 3.33, 9.56], [-7.2, 2.5, 10.68], [-7.2, 4.16, 11.81], [-5.76, 3.33, 13.96], [-7.24, 4.13, 16.1], [-7.18, 2.46, 17.23], [-5.73, 3.34, 18.22], [-2.88, 1.67, 7.35], [-1.44, 0.83, 9.56], [-2.88, 0.0, 10.68], [-2.88, 1.67, 11.81], [-1.44, 0.83, 13.96], [-2.85, 1.67, 16.1], [-2.87, 4.97, 17.22], [-1.44, 0.79, 18.36], [-4.32, 4.16, 7.35], [-2.88, 3.33, 9.56], [-4.32, 2.5, 10.68], [-4.32, 4.16, 11.81], [-2.88, 3.33, 13.96], [-4.27, 4.14, 16.07], [-4.28, 2.48, 17.18], [-2.87, 3.33, 18.51], [-14.4, 1.67, 7.35], [-12.96, 0.83, 9.56], [-14.4, 0.0, 10.68], [-14.4, 1.67, 11.81], [-12.96, 0.83, 13.96], [-0.03, 1.71, 16.09], [-0.03, 0.02, 17.15], [-13.04, 0.9, 18.22], [-1.44, 4.16, 7.35], [-14.4, 3.33, 9.56], [-1.44, 2.5, 10.68], [-1.44, 4.16, 11.81], [0.0, 3.33, 13.96], [-1.46, 4.15, 16.09], [-1.46, 2.52, 17.25], [-0.06, 3.41, 18.37], [-0.74, 4.93, 30.86], [-2.76, 3.29, 30.86], [-1.76, 1.61, 31.07], [-13.75, 4.11, 29.53], [-0.59, 2.44, 29.46], [-2.91, 0.78, 29.45], [-2.94, 3.27, 27.99], [-0.57, 4.95, 27.99], [-13.75, 1.62, 27.96], [-1.75, 4.11, 26.44], [-2.98, 0.79, 26.43], [-0.53, 2.45, 26.43], [-0.55, 4.93, 24.91], [-2.97, 3.27, 24.92], [-1.76, 1.61, 24.92], [-13.77, 4.09, 23.38], [-0.58, 2.43, 23.36], [-2.94, 0.76, 23.36], [-2.95, 3.3, 21.75], [-0.56, 4.85, 21.8], [-13.74, 1.58, 21.86], [-1.62, 4.15, 19.96], [-2.96, 0.76, 20.44], [-0.7, 2.34, 20.47], [-5.54, 4.93, 30.86], [-7.56, 3.29, 30.86], [-6.56, 1.61, 31.07], [-4.15, 4.11, 29.53], [-5.39, 2.44, 29.46], [-7.71, 0.78, 29.45], [-7.74, 3.27, 27.99], [-5.37, 4.95, 27.99], [-4.15, 1.62, 27.96], [-6.55, 4.11, 26.44], [-7.78, 0.79, 26.43], [-5.33, 2.45, 26.43], [-5.32, 4.93, 24.92], [-7.77, 3.28, 24.96], [-6.53, 1.62, 24.94], [-4.14, 4.1, 23.36], [-5.35, 2.44, 23.38], [-7.71, 0.78, 23.43], [-7.75, 3.35, 21.81], [-5.4, 4.88, 21.85], [-4.18, 1.61, 21.87], [-6.76, 4.09, 19.9], [-7.79, 0.79, 20.59], [-5.54, 2.38, 20.46], [-10.34, 4.93, 30.86], [-12.36, 3.29, 30.86], [-11.36, 1.61, 31.07], [-8.95, 4.11, 29.53], [-10.19, 2.44, 29.46], [-12.51, 0.78, 29.45], [-12.54, 3.27, 27.99], [-10.17, 4.95, 27.99], [-8.95, 1.62, 27.96], [-11.35, 4.11, 26.44], [-12.58, 0.79, 26.43], [-10.13, 2.45, 26.43], [-10.13, 4.97, 24.96], [-12.59, 3.29, 24.93], [-11.38, 1.62, 24.95], [-8.92, 4.13, 23.44], [-10.2, 2.52, 23.45], [-12.56, 0.76, 23.41], [-12.53, 3.28, 21.88], [-10.16, 4.98, 21.95], [-8.97, 1.67, 22.04], [-11.21, 4.19, 20.28], [-12.37, 0.81, 20.48], [-10.13, 2.53, 20.55]], "largest_force_eV_per_A": 0.059}, "run_times": ["structure search with the learned potential PET-MAD and D3 (152 atoms): 256 s on 16 vCPUs (AMD EPYC).", "r²SCAN+rVV10 relaxation of a slab in our DFT code, 5 runs (72 to 152 atoms): 36 to 324 s each on 16 vCPUs (AMD EPYC, Intel Xeon).", "r²SCAN+rVV10 single point of a slab in our DFT code, 5 runs (72 to 152 atoms): 44 to 177 s each on 16 vCPUs (AMD EPYC, Intel Xeon)."]}